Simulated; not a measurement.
{"film": "amorphous In–Ga–Zn oxide (In:Ga:Zn = 2:1:2)", "defect": "one H in an oxygen vacancy", "method": "Plane-wave PAW DFT in VASP 6.6.1, with the potentials In_d, Ga_d_GW, Zn, O and H, at 450 eV, in a periodic amorphous cell of about 72 metal atoms, made self-consistent at the one k-point (¼, ¼, ¼). Each run begins with a rough one in PBEsol, which in a charged cell gives a BRMIX warning, as it starts from neutral atoms. Every run is a single point at a structure that r²SCAN relaxed in our DFT code, in a cell that a learned potential had quenched. A defect's structure is a minimum from a search about one site. It needn't be the lowest there, nor its charge the stable one. The cell has one defect for about 100 O, and a uniform background cancels any charge. Its O are matched to the perfect film's by the least movement, which also names any vacant site, and a distance from the defect is from the nearest of that site and its H. r²SCAN and LAK are meta-GGAs, and HSE06 is a screened hybrid. A shift is a core electron's binding energy, as XPS sees it, less its element's mean in the perfect cell. An initial-state shift has no hole, and is that of the depth of r²SCAN's 1s level, for the metals too. A shift with the hole comes from the cost in total energy of taking an electron from one atom's O 1s, In 3d, Ga 2p or Zn 2p shell and out of the cell, while the valence electrons relax, without spin, and the atoms and the other core electrons are held. That cost less the 1s level's depth is set against its mean over eight O, or two atoms of that metal, drawn at random from the perfect cell, and the difference is added to the initial-state shift. A defect's cell is aligned with the perfect one on the levels of the half of the atoms that lie furthest from the defect. The atoms described are any hydroxyl's O, the nearest metal to any H on metal and, where electrons are trapped, the nearby metal or pair of metals whose spheres gain most s electrons in r²SCAN. Beside an H, those must also match the metals that hold the electrons in our DFT code. If that leaves no O or no metal, the most changed one is added, which is that within 4 Å whose 1s level the defect moves most, up or down. In, Ga and Zn count as bonded to O within 2.65, 2.35 and 2.5 Å, and to H within 2.45, 2.2 and 2.25, and H to O within 1.3.", "film's_making": "The film is modelled by 7 cubic, periodic and stoichiometric cells of 161 atoms, with no surface and no hydrogen of their own. A learned potential cooled each from a melt, at 10 K/ps from 1,900 to 700 K, at no pressure. 1 more of this film's cells was dropped for beginning to crystallise. r²SCAN relaxed the cells to zero pressure, though a cube keeps a shear stress of about 1 GPa, and aged them: it put a vacancy (neutral, and +2) or a proton at each O, or a hydride beside each metal atom, relaxed, undid that and relaxed again, and kept any form that was over 0.04 eV lower with no O–O or metal–metal bond. A wider search can still find lower ones. A sputtered or ALD film isn't made so, and its structure may differ.", "known_errors": "An initial-state shift can have the wrong sign beside a defect: in our first 450 or so defects, r²SCAN's hole added 0.4 to 1.0 eV at a hydroxyl, and took 0.3 to 1.0 eV from a metal with trapped electrons, 0.2 ± 0.1 from a hydride's metal and 0.1 ± 0.2 from an O beside a vacancy. Beside a charged defect that was alone, with no free carriers, the shifts would be roughly 0.2 eV higher for each positive charge and lower for each negative one, which can be 100% of them, and that isn't added. The few drawn atoms leave the zero of the shifts with a hole unsure by about 0.04 eV, or 8% of a shift of 0.5 eV. In five defects' cells, a cutoff of 600 eV or four k-points moved r²SCAN's shifts by at most 0.01 eV, or 2% of their mean size. Between gases, such shifts were within about 5% of those of PySCF with all electrons, though each metal had only two or three gases. No larger cell was tried, and no second code has repeated a film.", "lab_check": "Against hydroxyls' measured O 1s shifts in eight crystalline hydroxides and oxyhydroxides, r²SCAN's were 14% (0.16 eV) off on average, mostly too small, which passes our bar of 25%. LAK's and HSE06's were 12% off. In amorphous InGaZnO₄, ZnGa₂O₄ and ZnAl₂O₄, seven separations of O 1s from a metal's line, less the same in that metal's own oxide, were 92% (0.23 eV) off in r²SCAN, which misses that bar, though the sources themselves scatter by 0.1 to 0.3 eV. The shifts of metal–metal bonds in GaSe and InSe had the right sign and were 33% too small, but are too few for a test. No shift at a vacancy or a hydride was checked.", "series": "XPS shifts: single H atoms in oxygen vacancies in amorphous In–Ga–Zn oxide (In:Ga:Zn = 2:1:2)", "cell": {"name": "cell 3, site 140, from a later search", "atoms_with_no_defect": "In28 Ga14 Zn28 O91", "side_Å": 12.62, "film's_density_g/cm³": 6.03}, "charge": "−1", "hydrogen_is": "H on metal", "metals_about_the_vacant_site_in_the_perfect_film": "In2Zn2", "atoms_within_4_Å_of_the_defect_or_described_below,_by_their_numbers_in_this_cell,_xyz_in_Å": "the vacant site: 0.13 0.70 0.67; H 160: 0.00 0.00 0.00; Zn 47: -1.36 0.15 -0.94; Zn 58: 0.68 -1.18 1.00; In 26: 1.33 2.26 0.52; In 23: -1.00 1.78 2.09; O 89: 1.79 -1.53 -0.59; O 93: -2.24 1.62 0.07; Zn 61: 0.36 -1.63 -2.13; O 130: 2.48 1.28 2.24; O 92: -2.68 -1.12 -0.32; O 146: 0.04 0.31 3.61; O 77: -0.65 -2.31 1.81; O 152: -1.37 -0.64 -2.72; O 106: 1.31 0.50 -2.82; O 145: 0.61 3.04 -1.40; O 113: -2.45 0.22 2.60; O 124: 2.94 1.56 -0.89; O 122: 2.03 -1.54 2.38; Ga 30: 1.90 0.05 3.51; Zn 69: -1.20 -1.18 3.28; Zn 46: -3.41 0.14 0.87; Zn 67: 3.40 -0.38 -0.85; O 157: 0.01 3.33 3.30; O 83: -0.37 -3.36 -1.57; In 11: -2.33 -2.88 0.63; Ga 39: 1.94 2.28 -2.39; Zn 42: -0.37 0.56 -3.87; Ga 37: -2.60 3.37 -0.28; Ga 35: 2.31 -3.21 -0.09", "about_this_form": ["In r²SCAN this form's highest filled level lies over the conduction edge or within 0.3 eV of it, so in a larger cell the band may take its electrons.", "Its H is bonded as at charge +1, and metals nearby trap the two further electrons. Except in Ga-rich films with no In, such forms nearly always lie over their site's form at +1 in HSE06, even with the Fermi level at the conduction edge."], "atoms": [{"line": "O 1s of atom 92", "is": "the most changed O within 4 Å", "neighbours_(and_how_many_O_each_metal_has)": "Zn at 1.88 Å (4 O), Zn at 1.93 Å (3 O), In at 2.03 Å (5 O)", "from_the_defect_Å": 2.92, "in_the_perfect_film": "Zn at 1.91 Å (4 O), Zn at 2.08 Å (4 O), In at 2.09 Å (5 O), In at 2.22 Å (5 O)", "moved_from_there_Å": 0.23, "initial-state_shift_in_r²SCAN_eV": -0.66, "of_which_the_change_from_the_perfect_film_eV": -0.62, "shift_with_the_hole_eV": {"r²SCAN": -0.74, "LAK": -0.77, "HSE06": -0.78}}, {"line": "Zn 2p of atom 47", "is": "the nearest metal to an H on metal", "neighbours": "O at 1.93, 1.95 and 1.99 Å; H at 1.65 Å; nearest metal Zn at 2.73 Å", "from_the_defect_Å": 1.65, "in_the_perfect_film": "O at 1.93, 1.95, 2.00 and 2.08 Å; nearest metal Zn at 2.89 Å", "moved_from_there_Å": 0.42, "initial-state_shift_in_r²SCAN_eV": 0.59, "of_which_the_change_from_the_perfect_film_eV": 0.08, "shift_with_the_hole_eV": {"r²SCAN": 0.13, "LAK": 0.06, "HSE06": 0.11}}, {"line": "In 3d of atom 26", "is": "a metal with a share of the trapped electrons", "neighbours": "O at 2.19, 2.19, 2.25 and 2.29 Å; nearest metal In at 2.85 Å", "from_the_defect_Å": 1.97, "in_the_perfect_film": "O at 2.16, 2.16, 2.17, 2.21, 2.22 and 2.29 Å; nearest metal Ga at 2.97 Å", "moved_from_there_Å": 0.25, "s_electrons_gained_in_r²SCAN": 0.16, "initial-state_shift_in_r²SCAN_eV": 0.21, "of_which_the_change_from_the_perfect_film_eV": 0.28, "shift_with_the_hole_eV": {"r²SCAN": -0.44, "LAK": -0.47, "HSE06": -0.48}}, {"line": "In 3d of atom 23", "is": "a metal with a share of the trapped electrons", "neighbours": "O at 2.20, 2.21, 2.28, 2.36 and 2.38 Å; nearest metal In at 2.85 Å", "from_the_defect_Å": 2.12, "in_the_perfect_film": "O at 2.11, 2.14, 2.16, 2.22, 2.25 and 2.30 Å; nearest metal Zn at 3.06 Å", "moved_from_there_Å": 0.27, "s_electrons_gained_in_r²SCAN": 0.12, "initial-state_shift_in_r²SCAN_eV": 0.3, "of_which_the_change_from_the_perfect_film_eV": 0.29, "shift_with_the_hole_eV": {"r²SCAN": -0.36, "LAK": -0.36, "HSE06": -0.42}}], "other_atoms_within_4_Å": {"columns": "the atom (and its neighbours), its distance from the defect in Å, its initial-state shift in r²SCAN, and the change in that from the perfect film, in eV", "rows": ["Zn 58 (3 O and 1 H, was 4 O) 1.69 0.66 0.79", "O 89 (GaZn3) 2.43 0.39 -0.20", "O 93 (InGaZn2) 2.61 0.33 -0.03", "Zn 61 (5 O, was 4 O) 2.71 0.24 0.10", "O 130 (In2GaZn) 2.88 -0.06 -0.12", "O 146 (In2GaZn) 2.97 0.20 -0.10", "O 77 (InZn3) 3.00 -0.12 0.01", "O 152 (InZn3) 3.11 0.19 -0.24", "O 106 (Ga2Zn2, was Ga2Zn) 3.16 0.02 0.10", "O 145 (InGaZn) 3.16 -0.55 -0.11", "O 113 (In2Zn2) 3.26 0.05 -0.10", "O 124 (InGaZn2) 3.32 0.20 0.06", "O 122 (GaZn3) 3.40 -0.16 -0.01", "Ga 30 (5 O) 3.40 -0.16 -0.13", "Zn 69 (4 O) 3.48 -0.10 -0.06", "Zn 46 (4 O) 3.52 0.04 -0.30", "Zn 67 (4 O) 3.53 -0.16 0.00", "O 157 (In3Zn) 3.72 -0.23 -0.43", "O 83 (InGaZn) 3.73 -0.14 -0.03", "In 11 (5 O) 3.76 -0.44 -0.11", "Ga 39 (5 O) 3.83 -0.02 -0.01", "Zn 42 (4 O) 3.93 -0.23 -0.06", "Ga 37 (4 O) 3.94 0.05 0.13", "Ga 35 (4 O) 3.96 -0.06 -0.03"]}, "initial-state_shifts_in_r²SCAN_of_the_cell's_90_O": {"mean_change_from_the_perfect_film_of_the_14_within_4_Å_eV": -0.13, "greatest_eV": {"here": 0.68, "at_the_same_sites_in_the_perfect_film": 0.59}, "number_over_+0.8_eV": {"here": 0, "at_the_same_sites_in_the_perfect_film": 0}}, "rough_addition_to_the_shifts_beside_the_defect_if_it_were_alone,_with_no_background_or_free_carriers,_as_a_point_charge_in_the_film's_calculated_static_permittivity_eV": -0.2, "mean_seconds_for_one_hole_on_16_vCPUs,_with_the_last_two_starting_from_r²SCAN's_orbitals": {"the start in PBEsol": 240, "r²SCAN": 398, "LAK": 486, "HSE06": 2620}, "run_times": ["r²SCAN ground state, with core levels and field gradients, in VASP, 2 runs (161 atoms): 469 to 564 s each on 16 vCPUs (AMD EPYC, Intel Xeon).", "single points with a core hole in r²SCAN, then LAK, then HSE06, in VASP, 4 runs (161 atoms): 3,174 to 4,152 s each on 16 vCPUs (AMD EPYC, Intel Xeon).", "LAK ground state, with core levels and field gradients, in VASP (161 atoms): 509 s on 16 vCPUs (Intel Xeon).", "HSE06 ground state, with core levels and field gradients, in VASP (161 atoms): 3,490 s on 16 vCPUs (Intel Xeon)."]}